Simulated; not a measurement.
{"formula": "TlBiP2S6", "space_group": "P2_1", "property": "Pockels effect", "method": {"name": "r²SCAN perturbation theory for χ⁽²⁾, the Raman tensors, the Born charges and the vibrations at Γ, in a clamped cell at 0 K and at low optical frequency", "program": "The DFT code, with our own scripts for combining those by Veithen, Gonze and Ghosez's formula", "known_error": "In our tests on ten bulk crystals with gaps over 1.5 eV in r²SCAN, a main entry was typically 16% from the measured one and 0.6 to 1.3 times it, but three or four times off against films of AlN and GaN, and other entries were rougher."}, "notes": ["r is in Voigt's notation, with x along a, y along b and z normal to both. Symmetry gives the entries that aren't listed, and all change sign in the inverted crystal.", "Each largest value is over all polarisations of the light and directions of the field. The field's sense, which isn't given, is the one that makes r positive, and its parts' signs follow that.", "A field E changes the refractive index n by −n³rE/2.", "The electrons' and the ions' parts are given for the six largest entries only.", "If spin–orbit coupling, which this response leaves out, makes the real gap narrower than r²SCAN's is without it, the electrons' response is probably larger.", "Where a cation has a lone pair, as Pb, Bi and Sn can, r²SCAN can greatly overstate the polar distortion, as it did in PbTiO₃ and Sn₂P₂S₆.", "The remaining notes are on the crystal's structure and ground state.", "Without spin–orbit coupling, the gap in r²SCAN of a compound of Pb, Bi or Po can be far wider than the real one, as it is in PbTe and Bi₂Te₃.", "With spin–orbit coupling a gap in r²SCAN is usually too narrow, so it needn't be nearer the real one than the gap without."], "structure": {"cell": {"a": 6.684, "b": 7.519, "c": 9.936, "beta": 91.58}, "sites": [["Tl", "2a", 0.1944, 0, 0.0021], ["Bi", "2a", 0.2924, 0.2601, 0.4838], ["P", "2a", 0.1895, 0.7151, 0.3272], ["P", "2a", 0.3004, 0.4904, 0.2006], ["S", "2a", 0.071, 0.3017, 0.7521], ["S", "2a", 0.0903, 0.3001, 0.2304], ["S", "2a", 0.1546, 0.601, 0.5143], ["S", "2a", 0.3309, 0.5732, 0.0143], ["S", "2a", 0.411, 0.9034, 0.328], ["S", "2a", 0.4473, 0.9111, 0.692]], "relaxed_in": "r²SCAN", "starting_structure": "a measured one from the Crystallography Open Database"}, "values": {"largest_r_pm_per_V": 23.1, "largest_n3r_pm_per_V": 394, "largest_n3r_over_the_permittivity_along_the_field_pm_per_V": 20.0, "of_the_largest_r": {"light_polarised": "along b", "field": "along b", "electrons_part_pm_per_V": 5.4, "ions_part_pm_per_V": 17.7, "clamped_permittivity_along_the_field": 19.7, "vibrations_that_give_most": [{"frequency_cm-1": 68, "part_pm_per_V": 9.28, "kinetic_energy": "60% on S, 25% on Bi and 12% on P"}, {"frequency_cm-1": 42, "part_pm_per_V": 3.6, "kinetic_energy": "48% on Bi, 34% on Tl and 12% on S"}]}, "r_pm_per_V": {"r22": 23.1, "r61": 8.31, "r12": 7.97, "r52": -4.92, "r41": -2.81, "r63": -1.5, "r43": 1.28, "r32": 0.43}, "electrons_parts_pm_per_V": {"r22": 5.4, "r61": 0.79, "r12": 0.82, "r52": -0.4, "r41": -0.4, "r63": -0.38}, "ions_parts_pm_per_V": {"r22": 17.7, "r61": 7.52, "r12": 7.15, "r52": -4.51, "r41": -2.41, "r63": -1.12}, "refractive_indices_for_light_polarised": {"at θ = 57° from z and φ = 180° from x": 2.523, "along b": 2.575, "at θ = 33° from z and φ = 0° from x": 2.597}}, "ground_state": {"method": "r²SCAN", "program": "dft", "energy_above_hull_meV_per_atom": 0, "magnetic_order": "none"}, "notes_on_the_results": {"notes": ["The electrons' response keeps r²SCAN's own gap, which is about 2.3 eV on its k-mesh, though a mesh can miss the band edges. The cell is clamped, as above its acoustic resonances, so the part that a piezoelectric strain adds is left out.", "The product n³r is largest for about the same light and field as r.", "The ratio of n³r to the clamped permittivity along the field is largest for about the same light and field as r.", "The tests that give the known error had no compound of Tl or Bi."]}, "run_times": {"this_property": ["r²SCAN DFPT Raman tensors and χ⁽²⁾ with their ground state (20 atoms, 36 k-points, 120-point k-mesh for the density and further k-points of its own for the field's response): 5.2 min on 16 vCPUs (Intel Xeon).", "r²SCAN DFPT Γ-point phonons, permittivity and Born charges with their ground state (20 atoms, 36 k-points, further k-points of its own for the field's response): 2.7 min on 16 vCPUs (Intel Xeon).", "r²SCAN DFPT Γ-point phonons with their ground state (20 atoms, 120 k-points): 5.7 min on 16 vCPUs (Intel Xeon).", "Together these used 3.6 vCPU-hours."]}}